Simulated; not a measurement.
{"series": "A metal's adatom takes a ligand from the terrace and desorbs (the metal and its face: Ru on Ru(10-10); the element that it takes: Cl; its other ligands, which are O atoms: 1; the atoms of that element on the cell's terrace: 1)", "what_changes": "the atoms of that element that it already has", "about": "These values are gathered from the members' own records, and the series may have further members that aren't given here. A pair of members is compared in the methods that have both. The methods disagree on it if two put it in opposite orders, each by more than any stated margin, and it's otherwise too close to tell if one is within that margin. Signs are counted likewise. A percentage is null where the mean size is within the margin. Agreement between methods doesn't show that they're right.", "quantities": [{"quantity": "the barrier to the ligand's uptake, from the lowest earlier minimum, in eV", "methods_and_checks": ["Plane-wave PAW DFT on slabs in the DFT code, with no zero-point terms. A learned potential proposed the structures, r²SCAN+rVV10 converged them, and any other method is a single point on those. This sort of step hasn't been checked against measurements. In a related check of 14 measured bonds of H, O, Cl and I atoms to metals, r²SCAN+rVV10 overbound by a mean 12% (28% in the four with a halogen), where RPBE erred by 5%. The methods' agreement is therefore also counted without them. Each member's path starts from just one arrangement. So a difference of several tenths of an eV, or as much as a barrier itself, may only reflect the side from which the ligand comes, or a missed path."], "members": [{"member": "0", "note": "Its own record lists a doubt. The barrier's saddle is that of the approach across the terrace, with the new bond's atoms still 3.3 Å apart. Its path ends 0.39 eV above the lowest adsorbed product found.", "r²SCAN+rVV10": 0.44, "rev-vdW-DF2": 0.45, "RPBE": 0.41}, {"member": "1", "note": "Its own record lists a doubt.", "r²SCAN+rVV10": 0.45, "rev-vdW-DF2": 0.45, "RPBE": 0.43}, {"member": "2", "note": "Its own record lists a doubt.", "r²SCAN+rVV10": 0.51, "rev-vdW-DF2": 0.52}]}, {"quantity": "the reaction energy of the ligand's uptake, to the lowest adsorbed product found, in eV", "methods_and_checks": ["Plane-wave PAW DFT on slabs in the DFT code, with no zero-point terms. A learned potential proposed the structures, r²SCAN+rVV10 converged them, and any other method is a single point on those. This sort of step hasn't been checked against measurements. In a related check of 14 measured bonds of H, O, Cl and I atoms to metals, r²SCAN+rVV10 overbound by a mean 12% (28% in the four with a halogen), where RPBE erred by 5%. The methods' agreement is therefore also counted without them."], "members": [{"member": "0", "note": "Its own record lists a doubt.", "r²SCAN+rVV10": -0.43, "rev-vdW-DF2": -0.4, "RPBE": -0.32}, {"member": "1", "note": "Its own record lists a doubt.", "r²SCAN+rVV10": 0.35, "rev-vdW-DF2": 0.37, "RPBE": 0.42}, {"member": "2", "note": "Its own record lists a doubt.", "r²SCAN+rVV10": 0.41, "rev-vdW-DF2": 0.43}]}, {"quantity": "the desorption energy of the lowest adsorbed product found, in eV", "methods_and_checks": ["Plane-wave PAW DFT on slabs in the DFT code, with no zero-point terms. A learned potential proposed the structures, r²SCAN+rVV10 converged them, and any other method is a single point on those. This sort of step hasn't been checked against measurements. In a related check of 14 measured bonds of H, O, Cl and I atoms to metals, r²SCAN+rVV10 overbound by a mean 12% (28% in the four with a halogen), where RPBE erred by 5%. The methods' agreement is therefore also counted without them."], "members": [{"member": "0", "note": "Its own record lists a doubt.", "r²SCAN+rVV10": 6.92, "rev-vdW-DF2": 7.01, "RPBE": 5.41}, {"member": "1", "note": "Its own record lists a doubt.", "r²SCAN+rVV10": 6.92, "rev-vdW-DF2": 6.65, "RPBE": 4.83}, {"member": "2", "note": "Its own record lists a doubt.", "r²SCAN+rVV10": 7.85, "rev-vdW-DF2": 7.42, "RPBE": 5.23}], "agreement": {"margin": 0.03, "all methods but RPBE": {"on_each_member's_sign": {"agree": 3, "disagree": 0}, "on_each_pair's_order": {"agree": 2, "disagree": 0, "too_close_to_tell": 1}}, "all methods": {"on_each_member's_sign": {"agree": 3, "disagree": 0}, "on_each_pair's_order": {"agree": 1, "disagree": 1, "too_close_to_tell": 1}}, "rev-vdW-DF2 against r²SCAN+rVV10": {"on_each_member's_sign": {"agree": 3, "disagree": 0}, "on_each_pair's_order": {"agree": 2, "disagree": 0, "too_close_to_tell": 1}, "mean_difference": -0.203, "mean_absolute_difference_as_percent_of_the_mean_size": 3.6, "mean_absolute_difference_in_changes_between_members_as_percent_of_their_mean_size": 55.9}, "RPBE against r²SCAN+rVV10": {"on_each_member's_sign": {"agree": 3, "disagree": 0}, "on_each_pair's_order": {"agree": 1, "disagree": 1, "too_close_to_tell": 1}, "mean_difference": -2.07, "mean_absolute_difference_as_percent_of_the_mean_size": 28.7, "mean_absolute_difference_in_changes_between_members_as_percent_of_their_mean_size": 119.4}}}, {"quantity": "the reaction energy, to the product in the gas, in eV", "methods_and_checks": ["Plane-wave PAW DFT on slabs in the DFT code, with no zero-point terms. A learned potential proposed the structures, r²SCAN+rVV10 converged them, and any other method is a single point on those. This sort of step hasn't been checked against measurements. In a related check of 14 measured bonds of H, O, Cl and I atoms to metals, r²SCAN+rVV10 overbound by a mean 12% (28% in the four with a halogen), where RPBE erred by 5%. The methods' agreement is therefore also counted without them."], "members": [{"member": "0", "note": "Its own record lists a doubt.", "r²SCAN+rVV10": 6.49, "rev-vdW-DF2": 6.61, "RPBE": 5.09}, {"member": "1", "note": "Its own record lists a doubt.", "r²SCAN+rVV10": 7.27, "rev-vdW-DF2": 7.01, "RPBE": 5.25}, {"member": "2", "note": "Its own record lists a doubt.", "r²SCAN+rVV10": 8.27, "rev-vdW-DF2": 7.85, "RPBE": 5.79}], "agreement": {"margin": 0.03, "all methods but RPBE": {"on_each_member's_sign": {"agree": 3, "disagree": 0}, "on_each_pair's_order": {"agree": 3, "disagree": 0}}, "all methods": {"on_each_member's_sign": {"agree": 3, "disagree": 0}, "on_each_pair's_order": {"agree": 3, "disagree": 0}}, "rev-vdW-DF2 against r²SCAN+rVV10": {"on_each_member's_sign": {"agree": 3, "disagree": 0}, "on_each_pair's_order": {"agree": 3, "disagree": 0}, "mean_difference": -0.187, "mean_absolute_difference_as_percent_of_the_mean_size": 3.6, "mean_absolute_difference_in_changes_between_members_as_percent_of_their_mean_size": 30.3}, "RPBE against r²SCAN+rVV10": {"on_each_member's_sign": {"agree": 3, "disagree": 0}, "on_each_pair's_order": {"agree": 3, "disagree": 0}, "mean_difference": -1.97, "mean_absolute_difference_as_percent_of_the_mean_size": 26.8, "mean_absolute_difference_in_changes_between_members_as_percent_of_their_mean_size": 60.7}}}]}